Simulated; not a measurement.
{"formula": "BiZrO4", "space_group": "Cmmm", "property": "electric field gradients and quadrupole couplings", "method": {"name": "r²SCAN", "program": "dft", "known_error": "In our tests on 74 crystals, 83 quadrupole couplings of various elements lay typically 10% from the measured ones, and within 25% four times in five, though small ones can be far off."}, "notes": ["The gradients are for atoms at rest. Vzz is the tensor's principal value of largest size. A coupling is the size of eQVzz/h, for the isotope's tabulated quadrupole moment Q (Stone, IAEA, INDC(NDS)-0833, 2021, and for Bi arXiv:2503.19488). A site's number counts its element's sites in the structure's order. The gradients are calculated with harder PAW data than usual, which can change the gradients at elements other than Bi by about a tenth.", "Spin–orbit coupling is left out, which can move the gradients at and beside Bi. In our tests it moved some heavy elements' by next to nothing, and Bi's in Bi₂Se₃ by over half."], "caution": "Some of these results are doubtful; see the notes after them.", "structure": {"cell": {"a": 7.062, "b": 7.059, "c": 3.387}, "sites": [["Bi", "2a", 0, 0, 0], ["Zr", "2c", 0.5, 0, 0.5], ["O", "4g", 0.3174, 0, 0], ["O", "4j", 0, 0.2013, 0.5]], "relaxed_in": "r²SCAN", "starting_structure": "a calculated one from the Alexandria database"}, "values": {"sites": {"Bi": {"Vzz_1e21_V_per_m2": -11.7, "asymmetry": 0.46, "Vzz_axis": "along c", "isotope": "209Bi", "quadrupole_coupling_size_MHz": 119, "highest_NQR_line_MHz": 19.5}, "Zr": {"Vzz_1e21_V_per_m2": 9.76, "asymmetry": 0.35, "isotope": "91Zr", "quadrupole_coupling_size_MHz": 41.5, "highest_NQR_line_MHz": 12.2}, "O1": {"Vzz_1e21_V_per_m2": 5.62, "asymmetry": 0.36, "isotope": "17O", "quadrupole_coupling_size_MHz": 3.48, "highest_NQR_line_MHz": 1.02}, "O2": {"Vzz_1e21_V_per_m2": 9.3, "asymmetry": 0.63, "isotope": "17O", "quadrupole_coupling_size_MHz": 5.75, "highest_NQR_line_MHz": 1.62}}}, "ground_state": {"method": "r²SCAN", "program": "dft", "energy_above_hull_meV_per_atom": 118, "magnetic_order": "none"}, "notes_on_the_results": {"notes": ["By Löwdin's projections, Bi's p orbital along the axis of Vzz holds 0.54 electrons, and the two across it 0.52 each on average. These counts move charge from anions to cations, so they compare only between sites with like neighbours, and to about 0.03 electron. In our tests an imbalance of under 0.2 electron followed the gradient poorly.", "At Zr, O1 and O2, a coarser mesh of k-points may change the gradient by up to a quarter, or by 0.04 × 10²¹ V/m² where it is small.", "The remaining notes are on the crystal's structure and ground state.", "Another structure of this formula, one from the Materials Project in space group P-1, lies 74 meV per atom below the crystal.", "By the formula's charges, its Bi has a partly filled s shell, so in the real crystal those ions may split into two valences and open a gap. In our tests BaBiO₃, SrBiO₃ and BiO₂ were metals with one Bi site, but had gaps in lower forms with two."]}, "run_times": {"this_property": ["r²SCAN single point with electric field gradients (6 atoms, 4,608 k-points, 800 eV cutoff): 19 s on 16 vCPUs (AMD EPYC).", "r²SCAN single point with electric field gradients (6 atoms, 2,106 k-points, 800 eV cutoff): 35 s on 4 vCPUs (AMD EPYC).", "r²SCAN single point (6 atoms, 1,000 k-points): 17 s on 4 vCPUs (AMD EPYC).", "Together these used 8.5 vCPU-minutes."]}}